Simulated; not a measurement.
{"material": "amorphous C₇₄H₁₉B₇ at 2.886 g/cm³", "nominal_atomic_percent": {"B": 7.0, "C": 74.0, "H": 19.0}, "how_its_cells_were_made": "Learned potentials (NEPs) cooled 6 melts of about 116 atoms (starting temperature 4000 K) at 8.8 to 560 K/ps, at the stated density. Of several coolings of each, the amorphous one of lowest energy was annealed by the learned potential PET-MAD. The amorphous ones were 6 from NEP89. VASP, in r²SCAN+rVV10 without spin, then relaxed each glass's atoms at 0 K. Springs hindered gas molecules from forming while it was hot. The density is an input. So fast a quench leaves far more dangling bonds than a real film has, and the composition may really crystallise or unmix.", "cell": "Number 1 of 6. One cell's values scatter about the glass's.", "atoms_in_the_cell": {"B": 8, "C": 85, "H": 22}, "structure": {"method": "A learned potential's quench, last relaxed in r²SCAN+rVV10 by our DFT code.", "cubic_cell_side_angstrom": 8.662, "positions_angstrom": {"B": [[4.1, 7.96, 4.98], [5.94, 1.24, 0.54], [1.04, 4.75, 2.5], [3.91, 6.06, 2.88], [7.15, 5.79, 1.05], [8.39, 5.07, 6.43], [8.27, 4.45, 4.66], [2.05, 4.38, 6.86]], "C": [[7.08, 4.61, 5.98], [6.03, 1.72, 2.07], [6.31, 6.75, 7.04], [5.95, 2.96, 4.75], [3.85, 3.11, 1.97], [0.56, 4.24, 7.38], [7.64, 3.55, 1.88], [0.24, 3.25, 2.56], [6.1, 5.7, 5.67], [5.08, 1.74, 4.47], [5.0, 0.52, 5.41], [6.12, 5.55, 4.12], [7.83, 4.36, 0.72], [2.26, 6.07, 4.78], [0.19, 2.75, 7.19], [5.65, 8.41, 0.15], [1.99, 3.33, 5.7], [3.0, 7.34, 2.51], [0.71, 6.21, 0.5], [3.62, 1.99, 4.55], [7.59, 7.93, 0.92], [5.4, 7.94, 7.4], [2.84, 2.05, 0.07], [5.61, 5.98, 0.82], [2.77, 0.93, 4.01], [0.51, 4.71, 0.16], [3.78, 6.64, 6.16], [7.14, 0.31, 0.15], [4.62, 5.2, 1.68], [6.4, 3.29, 6.22], [7.86, 6.23, 2.46], [5.4, 1.23, 3.14], [1.13, 2.13, 6.1], [0.27, 7.27, 5.05], [7.89, 8.17, 4.55], [5.26, 6.58, 3.5], [4.79, 4.79, 7.36], [5.72, 7.6, 2.5], [1.49, 7.27, 2.81], [1.32, 6.9, 4.25], [5.3, 4.16, 4.02], [0.45, 1.91, 8.46], [7.22, 0.95, 6.51], [3.6, 7.71, 1.12], [8.07, 8.56, 3.12], [4.01, 7.31, 7.41], [0.43, 1.69, 4.8], [7.76, 7.22, 7.35], [4.88, 0.01, 3.0], [7.82, 0.87, 5.14], [5.05, 3.91, 2.45], [5.25, 2.62, 8.58], [2.13, 4.33, 3.44], [5.15, 7.4, 1.11], [0.69, 6.2, 2.04], [4.66, 5.36, 5.98], [1.42, 0.89, 3.91], [8.05, 6.83, 0.14], [0.86, 8.65, 2.81], [4.08, 4.44, 4.86], [3.14, 5.25, 3.98], [7.28, 7.64, 2.3], [7.88, 0.09, 7.51], [2.43, 5.98, 6.18], [3.54, 8.4, 3.47], [7.5, 5.37, 3.59], [3.31, 3.15, 5.15], [1.21, 3.9, 4.57], [3.15, 7.13, 8.5], [0.19, 3.01, 4.06], [1.6, 2.19, 0.64], [1.46, 2.71, 1.9], [3.96, 2.58, 0.68], [5.79, 0.38, 6.46], [1.45, 6.57, 6.99], [1.81, 6.71, 8.31], [1.67, 0.89, 6.82], [6.28, 3.11, 2.06], [2.95, 1.28, 7.51], [0.13, 6.67, 6.4], [7.38, 2.39, 6.92], [5.18, 3.34, 7.21], [2.59, 3.26, 2.52], [0.62, 0.56, 7.86], [5.83, 5.63, 8.0]], "H": [[7.06, 1.28, 4.53], [3.89, 4.87, 7.92], [5.83, 3.36, 0.51], [3.82, 4.91, 1.0], [7.29, 3.87, 8.6], [1.39, 4.26, 0.62], [7.34, 4.37, 2.9], [6.88, 2.81, 4.23], [3.51, 0.13, 1.03], [3.49, 0.39, 7.78], [6.92, 7.71, 4.73], [4.34, 2.91, 6.66], [3.58, 1.71, 6.77], [7.69, 0.89, 2.95], [1.89, 0.08, 6.13], [1.0, 0.47, 1.84], [1.03, 8.55, 8.61], [2.7, 4.11, 7.8], [6.69, 5.02, 7.94], [7.01, 2.4, 7.92], [5.19, 7.21, 4.45], [8.25, 1.96, 0.45]]}}, "density": {"method": "It's an input.", "g_per_cm3": 2.89}, "pressure": {"method": "The static pressure at that density, in r²SCAN+rVV10 by our DFT code.", "known_error": "It was within 1.5 GPa of VASP's in 19 films. It depends on the quench, and isn't a prediction of a deposited film's stress.", "caution": "Some of these results are doubtful; see the notes after them.", "gpa": 24.5, "notes_on_the_results": {"caution": ["At this density the quenched network is strongly compressed, so the values below aren't those of a film that is free of stress."]}}, "thermal_conductivity": {"method": "Calculated by the harmonic theory of Allen and Feldman, in r²SCAN+rVV10 without spin, by our plane-wave PAW DFT code. That relaxed the cell's atoms again at its volume, to 0.003 eV/Å, and found its force constants by perturbation theory, at 500 eV and the k-point (¼, ¼, ¼). They were interpolated to 4×4×4 wavevectors. The long-ranged forces of the Born charges are left out in this cell, where the filled and empty levels at that k-point, which may be a defect's, lie within 0.5 eV, and the levels there are smeared by 0.05 eV. A mode's diffusivity sums its couplings to the others by the heat flux, and we gave that sum's delta function a Gaussian's standard deviation of 3 meV, which is four spacings of the lower half of the modes. The modes have Bose–Einstein statistics, and the structure is frozen at every temperature. Anharmonicity, the long free paths of sound waves, any electrons' heat and a film's interfaces are left out.", "known_error": "It failed its check, and can read far too low. For 17 films of silicon nitride, silicon and carbon at room temperature, it gave a median 0.7 of the measured value, and 0.4 to 1.0 for eight in ten. It told them apart no better than one constant does. Hydrogenated silicon came out at a third of the measured value, and a bulk diamond-like carbon at under a tenth. Three carbon films read 0.8 to 1.5 at room temperature, and 0.4 to 0.9 at 100 K.", "cautions": ["Some of these results are doubtful; see the notes after them."], "at_300_k_w_per_m_k": 1.98, "along_x_y_and_z_at_300_k_w_per_m_k": [2.02, 1.78, 2.12], "by_temperature_w_per_m_k": {"100 K": 0.439, "150 K": 0.844, "200 K": 1.26, "250 K": 1.64, "300 K": 1.98, "400 K": 2.49, "500 K": 2.84, "600 K": 3.08}, "notes_on_the_results": {"cautions": ["In this cell, halving or doubling the Gaussian changes the value at 300 K by 13%.", "In this cell, halving or doubling the Gaussian changes the value at 100 K by 41%."]}}, "run_times": ["r²SCAN+rVV10 relaxation, perturbation theory and Allen–Feldman sums in our DFT code (115 atoms): 425 s on 16 vCPUs (AMD EPYC)."]}